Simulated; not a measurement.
{"formula": "Ni5Sb(PO4)6", "space_group": "R3", "property": "band gap", "method": {"name": "HSE06, without phonons or spin–orbit coupling, but for the values that name the coupling", "program": "dft", "known_error": "In our tests on 44 magnetic insulators of 3d metals, HSE06 missed the measured gap, mostly an edge of absorption, by 0.7 eV on average, and was usually too wide."}, "notes": ["Whether the gap is direct is judged in the zone of the magnetic cell, which is twice as large as the crystal's primitive cell and folds its bands.", "HSE06 can hold up moments and open a false gap in a compound that is really a metal, as many with one d electron or a mixed valence are.", "That is with the moments along c, and is only an estimate, since a magnet's band edges may be other states in the two methods.", "The remaining notes are on the crystal's structure and ground state.", "r²SCAN+U can choose the wrong magnetic order, or give one to a crystal that really has none."], "caution": "The crystal's structure or ground state is in some doubt; see the notes after the results.", "values": {"band_gap_eV": 0.88, "gap_type": "direct", "least_direct_gap_eV": 0.88, "band_gap_with_spin_orbit_eV": 0.87, "sizes_of_the_largest_moments_within_atomic_spheres_μB": {"Ni": 1.86, "O": 0.31}}, "structure": {"cell": {"a": 8.526, "c": 20.448}, "sites": [["Ni", "3a", 0, 0, 0], ["Ni", "3a", 0, 0, 0.1352], ["Ni", "3a", 0, 0, 0.3568], ["Ni", "3a", 0, 0, 0.4964], ["Ni", "3a", 0, 0, 0.6374], ["Sb", "3a", 0, 0, 0.8542], ["P", "9b", 0.0069, 0.7067, 0.2442], ["P", "9b", 0.0373, 0.3659, 0.4115], ["O", "9b", 0.0054, 0.8297, 0.5696], ["O", "9b", 0.0255, 0.8427, 0.921], ["O", "9b", 0.0173, 0.8097, 0.3062], ["O", "9b", 0.1354, 0.4701, 0.4752], ["O", "9b", 0.1388, 0.6716, 0.8511], ["O", "9b", 0.1655, 0.4482, 0.3535], ["O", "9b", 0.1614, 0.4876, 0.091], ["O", "9b", 0.1779, 0.4673, 0.733]], "relaxed_in": "r²SCAN+U (U = 2.4 eV on Ni)", "starting_structure": "a calculated one from the Alexandria database"}, "ground_state": {"method": "r²SCAN+U", "program": "dft", "energy_above_hull_meV_per_atom": 115, "band_gap_eV": 0.33, "band_gap_with_spin_orbit_eV": 0.32, "magnetic_order": "antiferromagnetic", "kind_of_order_is_decided_in_this_method": false}, "notes_on_the_results": {"notes": ["The gap with spin–orbit coupling is HSE06's, less the 0.01 eV that the coupling takes from the gap in r²SCAN+U on this structure.", "The coupling changes the ground state's gap by at most a third, and on average narrows its direct gaps by under a third of the least one, so the bands are taken not to be inverted by it.", "The remaining notes are on the crystal's structure and ground state.", "The magnetic order is undecided, since the lowest states are too close to rank with confidence.", "The ground state's band edges weren't searched for again with spin–orbit coupling, so its gap with that may be too wide."]}, "run_times": {"this_property": ["HSE06 single point with band energies, 2 runs (72 atoms, 4 k-points, bands at 2 k-points, spin-polarised): 83 to 91 s each on 32 vCPUs (AMD EPYC).", "PBEsol+U single point, 2 runs (72 atoms, 4 k-points, spin-polarised): 20 to 24 s each on 4 vCPUs (AMD EPYC).", "PBEsol+U search for the lowest filling of the orbitals (72 atoms, 4 k-points, spin-polarised, light settings): 2.1 min on 4 vCPUs (AMD EPYC).", "Together these used 1.7 vCPU-hours."]}}